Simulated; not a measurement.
{"material": "amorphous Al₀.₇Y₀.₃O₁.₅ on monolayer MoTe₂", "family": "amorphous insulators on monolayer channels", "design": {"channel": "MoTe2", "host": "Al", "guest": "Y", "share": 0.3, "nitrogen": 0}, "what": "one cell of amorphous Al₀.₇Y₀.₃O₁.₅", "formula": "Al32Y14O69", "method": "Quenched from the melt with the learned potential PET-MAD, which also gave the vibrations, and relaxed with its cell in r²SCAN (our DFT code). The gap with vibrations is from one snapshot, so its difference from the gap at rest is noisy. A gap is at Γ. It passes over one filled level for every 20 anions, and up to as many empty ones that are spread over fewer than ten atoms. Our DFT code is version 0.2.0, and VASP is version 6.6.1, in our patched build r10. PET-MAD gives forces in two ways, as the gradient of its energy and by a quicker direct prediction, which needn't agree with it. This cell was quenched with the gradient, and the glasses in the method's own check against measurements with the direct forces. The optical permittivity is from r²SCAN in VASP.", "check_against_measurements": {"summary": "This method failed its check, against 20 barriers for holes by photoemission on MoS₂ and WS₂ of one or more layers. A change of insulator was 1.31 eV off (root mean square), where 0.5 was allowed and predicting no change gives 1.28. The values were 1.0 eV off, and the worst, one each of TiO₂ and ZnO, 2.5 eV. Three changes of channel on silica were 0.95 eV off, against 0.57. Six conduction edges by internal photoemission were from 0.4 eV too low to 1.4 eV too high. These figures are from before hydrogen was tethered to the anions in the melt. The channel's gap, which the barrier for electrons subtracts, is unchecked, as are the density, the permittivity and the bonds.", "properties": {}}, "caveats": ["By our own rule, a cell is partly crystallised if its cations' strongest Bragg peak is over half a perfect crystal's. Glassy ones have 0.15 to 0.4 of it, and some lie between.", "The hybrid's gaps of these glasses can miss those of real films by about 2 eV either way. Silica's is 9.9 eV against a measured 8.9 (Afanas'ev and Stesmans, 2000)."], "quench_ps": 14.1, "partly_crystallised": false, "density_g_cm3": 3.788, "optical_permittivity_zz": 3.056, "gap_ev": {"r2scan": 4.493, "hse06": 5.536, "dielectric_dependent_pbe0": 7.018, "dielectric_dependent_pbe0_with_vibrations": 6.801}, "cations": {"Al": {"anions_around": 4.594, "median_bond_angstrom": 1.793}, "Y": {"anions_around": 6.643, "median_bond_angstrom": 2.308}}, "largest_force_left_ev_angstrom": 0.05, "structure_from_learned_potential": {"lattice_angstrom": [[11.224, 0.0, 0.0], [0.0, 11.224, 0.0], [0.0, 0.0, 11.224]], "sites_fractional": [["O", 0.1763, 0.1095, 0.7698], ["Al", 0.8882, 0.4067, 0.8478], ["O", 0.135, 0.0303, 0.511], ["O", 0.0046, 0.3557, 0.4995], ["Al", 0.7653, 0.9688, 0.62], ["O", 0.4358, 0.1515, 0.2267], ["Y", 0.4414, 0.9648, 0.1688], ["Y", 0.496, 0.7716, 0.5222], ["Al", 0.9108, 0.7895, 0.0244], ["O", 0.2937, 0.3286, 0.8782], ["O", 0.0048, 0.1867, 0.6644], ["Al", 0.0801, 0.217, 0.1683], ["O", 0.1312, 0.3482, 0.0987], ["Y", 0.3204, 0.2417, 0.064], ["O", 0.6565, 0.2496, 0.124], ["Y", 0.5413, 0.6303, 0.9848], ["Al", 0.2848, 0.7538, 0.3174], ["Al", 0.0581, 0.0912, 0.3853], ["O", 0.6397, 0.787, 0.9124], ["Y", 0.1671, 0.714, 0.9722], ["O", 0.439, 0.8095, 0.331], ["O", 0.7539, 0.3333, 0.8855], ["O", 0.9792, 0.7482, 0.8921], ["O", 0.0321, 0.331, 0.862], ["O", 0.6921, 0.0925, 0.8518], ["Y", 0.1863, 0.8417, 0.575], ["O", 0.3956, 0.0627, 0.0003], ["O", 0.1408, 0.5415, 0.8801], ["Al", 0.3171, 0.5556, 0.5282], ["O", 0.7673, 0.9559, 0.464], ["O", 0.3837, 0.9281, 0.5834], ["Al", 0.8021, 0.5384, 0.103], ["O", 0.8431, 0.3547, 0.6877], ["O", 0.6207, 0.8979, 0.6485], ["O", 0.7443, 0.8997, 0.2156], ["O", 0.0501, 0.985, 0.27], ["O", 0.0956, 0.466, 0.3245], ["Al", 0.5708, 0.2259, 0.2543], ["Y", 0.2925, 0.9787, 0.8496], ["O", 0.4685, 0.343, 0.679], ["O", 0.4845, 0.5616, 0.5205], ["Al", 0.8021, 0.5222, 0.6543], ["Al", 0.1553, 0.3752, 0.4494], ["O", 0.6611, 0.4887, 0.0479], ["Al", 0.0224, 0.8299, 0.2835], ["Al", 0.5003, 0.0096, 0.6445], ["Y", 0.1701, 0.4281, 0.74], ["O", 0.5547, 0.776, 0.1282], ["O", 0.7961, 0.6969, 0.0794], ["O", 0.3019, 0.6042, 0.2699], ["O", 0.2637, 0.8722, 0.2015], ["Al", 0.0703, 0.46, 0.9992], ["O", 0.9109, 0.4744, 0.0016], ["O", 0.8375, 0.5501, 0.5047], ["Al", 0.551, 0.7163, 0.2705], ["Al", 0.5471, 0.0831, 0.9267], ["O", 0.5153, 0.6968, 0.7209], ["O", 0.3631, 0.6844, 0.9344], ["O", 0.0296, 0.8182, 0.1256], ["O", 0.1729, 0.1105, 0.106], ["Al", 0.4152, 0.4709, 0.295], ["Al", 0.3619, 0.6851, 0.7794], ["O", 0.2277, 0.265, 0.5616], ["Al", 0.0344, 0.1769, 0.8198], ["Al", 0.1464, 0.9529, 0.1262], ["O", 0.7705, 0.6851, 0.7055], ["O", 0.6076, 0.9988, 0.0537], ["O", 0.6542, 0.7341, 0.3899], ["O", 0.2576, 0.7992, 0.7569], ["Y", 0.0102, 0.6146, 0.4629], ["O", 0.8338, 0.9084, 0.7447], ["Y", 0.6726, 0.4934, 0.4135], ["O", 0.1204, 0.226, 0.3255], ["Al", 0.4365, 0.3544, 0.8341], ["Al", 0.6847, 0.8493, 0.0635], ["O", 0.134, 0.77, 0.3755], ["Y", 0.9165, 0.3437, 0.3227], ["O", 0.1189, 0.5763, 0.1015], ["O", 0.9421, 0.0963, 0.9062], ["O", 0.339, 0.5509, 0.6946], ["Al", 0.6567, 0.7786, 0.7586], ["O", 0.3208, 0.4256, 0.4234], ["Al", 0.8243, 0.0071, 0.8672], ["Al", 0.512, 0.518, 0.6798], ["O", 0.5278, 0.2585, 0.9244], ["Al", 0.9285, 0.7064, 0.7491], ["O", 0.8222, 0.9201, 0.0019], ["Al", 0.8994, 0.2611, 0.5702], ["O", 0.767, 0.3003, 0.4586], ["O", 0.1813, 0.9092, 0.9801], ["O", 0.5395, 0.5636, 0.2681], ["O", 0.0229, 0.7373, 0.6244], ["Al", 0.7688, 0.8392, 0.357], ["O", 0.9053, 0.7657, 0.3583], ["O", 0.5287, 0.347, 0.3493], ["Al", 0.1987, 0.4928, 0.2046], ["O", 0.1638, 0.5108, 0.5528], ["O", 0.5124, 0.4909, 0.8449], ["O", 0.6558, 0.4697, 0.6393], ["O", 0.3384, 0.405, 0.1755], ["Y", 0.779, 0.0856, 0.1419], ["O", 0.5461, 0.1341, 0.5656], ["O", 0.8071, 0.4881, 0.2526], ["Al", 0.6511, 0.341, 0.9988], ["O", 0.4716, 0.0413, 0.7916], ["O", 0.9181, 0.145, 0.4275], ["Al", 0.7581, 0.1288, 0.445], ["O", 0.3079, 0.7104, 0.495], ["O", 0.7785, 0.1274, 0.6103], ["O", 0.9235, 0.5411, 0.76], ["Y", 0.6711, 0.2588, 0.7175], ["O", 0.6762, 0.1251, 0.3126], ["Y", 0.4217, 0.2671, 0.505], ["Al", 0.1469, 0.1438, 0.6177], ["O", 0.9262, 0.2103, 0.1753]]}, "structure_after_r2scan": {"lattice_angstrom": [[11.483, 0.061, 0.002], [0.061, 10.929, 0.115], [0.002, 0.115, 11.222]], "sites_fractional": [["O", 0.1752, 0.109, 0.7723], ["Al", 0.8885, 0.4087, 0.8486], ["O", 0.1307, 0.0259, 0.5149], ["O", 0.0033, 0.3664, 0.4979], ["Al", 0.7697, 0.9622, 0.6211], ["O", 0.4415, 0.1488, 0.2258], ["Y", 0.4424, 0.9606, 0.167], ["Y", 0.4928, 0.7771, 0.5198], ["Al", 0.9127, 0.7917, 0.0258], ["O", 0.2996, 0.323, 0.8787], ["O", 0.0081, 0.1902, 0.664], ["Al", 0.0807, 0.217, 0.1707], ["O", 0.1332, 0.3503, 0.0995], ["Y", 0.32, 0.239, 0.0669], ["O", 0.6562, 0.2523, 0.125], ["Y", 0.5309, 0.6281, 0.9939], ["Al", 0.283, 0.754, 0.3209], ["Al", 0.0558, 0.0887, 0.388], ["O", 0.6335, 0.7821, 0.9139], ["Y", 0.1635, 0.7172, 0.9612], ["O", 0.4385, 0.8082, 0.3293], ["O", 0.7576, 0.332, 0.8859], ["O", 0.9771, 0.7527, 0.8922], ["O", 0.0322, 0.3321, 0.8627], ["O", 0.6927, 0.0867, 0.8452], ["Y", 0.1747, 0.8333, 0.5757], ["O", 0.3983, 0.0604, 0.9989], ["O", 0.1394, 0.54, 0.8749], ["Al", 0.3173, 0.5553, 0.5272], ["O", 0.7711, 0.9513, 0.4657], ["O", 0.3932, 0.9394, 0.5816], ["Al", 0.8009, 0.5382, 0.1006], ["O", 0.844, 0.3574, 0.6875], ["O", 0.6255, 0.8993, 0.6533], ["O", 0.7449, 0.8993, 0.2158], ["O", 0.0507, 0.9841, 0.2725], ["O", 0.0979, 0.4695, 0.3219], ["Al", 0.5725, 0.2242, 0.2554], ["Y", 0.2991, 0.9782, 0.8479], ["O", 0.4675, 0.3417, 0.678], ["O", 0.4811, 0.5614, 0.5191], ["Al", 0.7962, 0.5278, 0.6568], ["Al", 0.1547, 0.3753, 0.4481], ["O", 0.6641, 0.4922, 0.0423], ["Al", 0.0217, 0.8257, 0.2835], ["Al", 0.5092, 0.0139, 0.6467], ["Y", 0.1775, 0.4215, 0.7415], ["O", 0.5576, 0.7766, 0.1298], ["O", 0.7983, 0.7002, 0.0802], ["O", 0.3026, 0.6042, 0.268], ["O", 0.2636, 0.874, 0.2061], ["Al", 0.0687, 0.4617, 0.9977], ["O", 0.9123, 0.4741, 0.0046], ["O", 0.8298, 0.5547, 0.5061], ["Al", 0.5508, 0.715, 0.2726], ["Al", 0.5504, 0.0819, 0.9253], ["O", 0.5077, 0.6983, 0.7179], ["O", 0.3598, 0.6875, 0.9336], ["O", 0.0299, 0.8219, 0.1244], ["O", 0.175, 0.1113, 0.1093], ["Al", 0.4131, 0.4699, 0.2951], ["Al", 0.3601, 0.6822, 0.7789], ["O", 0.2266, 0.2623, 0.5613], ["Al", 0.0348, 0.1754, 0.8202], ["Al", 0.1486, 0.9512, 0.1268], ["O", 0.7606, 0.6912, 0.7028], ["O", 0.6094, 0.9997, 0.0535], ["O", 0.6523, 0.7321, 0.3898], ["O", 0.2549, 0.798, 0.7531], ["Y", 0.0038, 0.6067, 0.4685], ["O", 0.8486, 0.9041, 0.7429], ["Y", 0.6725, 0.4909, 0.4144], ["O", 0.1185, 0.2265, 0.3287], ["Al", 0.4391, 0.3495, 0.8334], ["Al", 0.6873, 0.8462, 0.0637], ["O", 0.1312, 0.7626, 0.3764], ["Y", 0.9175, 0.3457, 0.3209], ["O", 0.1204, 0.5806, 0.0963], ["O", 0.9401, 0.0955, 0.9038], ["O", 0.3384, 0.5487, 0.6932], ["Al", 0.6432, 0.7718, 0.7605], ["O", 0.32, 0.4235, 0.4239], ["Al", 0.8261, 0.006, 0.8637], ["Al", 0.5093, 0.5157, 0.678], ["O", 0.535, 0.2565, 0.9229], ["Al", 0.9152, 0.7229, 0.7495], ["O", 0.8194, 0.9209, 0.0005], ["Al", 0.9015, 0.2652, 0.5706], ["O", 0.7705, 0.3041, 0.4601], ["O", 0.1864, 0.9132, 0.9798], ["O", 0.537, 0.5597, 0.2638], ["O", 0.0141, 0.7385, 0.6241], ["Al", 0.7695, 0.8345, 0.3571], ["O", 0.905, 0.7606, 0.3557], ["O", 0.5254, 0.3426, 0.3527], ["Al", 0.1996, 0.4948, 0.2017], ["O", 0.1667, 0.5117, 0.5536], ["O", 0.5081, 0.4915, 0.8456], ["O", 0.6534, 0.471, 0.643], ["O", 0.338, 0.4042, 0.1752], ["Y", 0.7791, 0.0874, 0.1415], ["O", 0.5592, 0.1403, 0.567], ["O", 0.8025, 0.488, 0.2516], ["Al", 0.6532, 0.3415, 0.995], ["O", 0.4739, 0.0449, 0.7917], ["O", 0.92, 0.1471, 0.4299], ["Al", 0.7623, 0.1297, 0.4471], ["O", 0.3083, 0.7157, 0.4927], ["O", 0.7854, 0.1247, 0.6119], ["O", 0.9111, 0.5499, 0.7647], ["Y", 0.6755, 0.2598, 0.7144], ["O", 0.6823, 0.1274, 0.3148], ["Y", 0.4195, 0.2602, 0.5058], ["Al", 0.1459, 0.1408, 0.6195], ["O", 0.9296, 0.2101, 0.1757]]}, "run_times": ["r²SCAN and HSE06 on the channel in our DFT code, 2 runs (3 to 12 atoms): 17 to 235 s each on 16 vCPUs (AMD EPYC, Intel Xeon).", "melt and quench of the film with PET-MAD, 16 runs (172 atoms): 1,478 to 4,420 s each on 4 vCPUs (AMD EPYC, Intel Xeon).", "relaxation of the sheet on the film with PET-MAD and D3, 16 runs (208 atoms): 349 to 1,325 s each on 4 vCPUs (AMD EPYC, Intel Xeon).", "r²SCAN+rVV10 relaxation of the stack in our DFT code, 16 runs (208 atoms): 93 to 242 s each on 16 vCPUs (AMD EPYC, Intel Xeon).", "melt, quench and vibrations of the glass with PET-MAD, on its energy's gradient, 6 runs (115 atoms): 2,266 to 3,329 s each on 4 vCPUs (AMD EPYC, Intel Xeon).", "r²SCAN relaxation of the glass in our DFT code, 6 runs (115 atoms): 130 to 375 s each on 16 vCPUs (Intel Xeon).", "levels of the glass in our DFT code, once with HSE06 and twice with dielectric-dependent PBE0, 6 runs (115 atoms): 246 to 623 s each on 16 vCPUs (Intel Xeon)."]}